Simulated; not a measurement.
{"series": "β-Hydride elimination from iBu in M(iBu)Cl3, in the gas", "what_changes": "the central atom, M", "about": "These values are gathered from the members' own records, and the series may have further members that aren't given here. A pair of members is compared in the methods that have both. The methods disagree on it if two put it in opposite orders, each by more than any stated margin, and it's otherwise too close to tell if one is within that margin. Signs are counted likewise. A percentage is null where the mean size is within the margin. Agreement between methods doesn't show that they're right.", "quantities": [{"quantity": "the reaction's enthalpy at 298 K, in kJ/mol", "methods_and_checks": ["Single points, in Gaussian bases, on PBE0-D3(BJ) structures, with shared vibrational and spin–orbit terms. CCSD(T) is in a triple-zeta basis, with MP2's correction to quadruple zeta. A member may never have been made. The check that follows covers only the members that are marked as within it. On 16 measured enthalpies of reductive elimination (of H2, CH4, SiH4 or a halogen, mostly from groups 13 and 14), ωB97M-V is off by a mean of 11 kJ/mol (3.7%), and passes the marks that were set beforehand."], "members": [{"member": "Ti(iBu)Cl3", "ωB97M-V": 125.3, "PBE0-D3(BJ)": 139.4, "r²SCAN-D4": 134.3, "ωB97M(2)": 133.0, "CCSD(T)": 133.0}, {"member": "Zr(iBu)Cl3", "ωB97M-V": 123.7, "PBE0-D3(BJ)": 135.8, "r²SCAN-D4": 129.7, "ωB97M(2)": 128.9, "CCSD(T)": 126.1}, {"member": "Hf(iBu)Cl3", "ωB97M-V": 119.0, "PBE0-D3(BJ)": 129.7, "r²SCAN-D4": 124.4, "ωB97M(2)": 126.2, "CCSD(T)": 120.6}, {"member": "Si(iBu)Cl3", "ωB97M-V": 128.0, "PBE0-D3(BJ)": 135.8, "r²SCAN-D4": 126.0, "ωB97M(2)": 128.3, "CCSD(T)": 123.2}, {"member": "Ge(iBu)Cl3", "ωB97M-V": 123.4, "PBE0-D3(BJ)": 131.7, "r²SCAN-D4": 122.9, "ωB97M(2)": 126.4, "CCSD(T)": 124.4}, {"member": "Sn(iBu)Cl3", "ωB97M-V": 116.9, "PBE0-D3(BJ)": 126.3, "r²SCAN-D4": 117.9, "ωB97M(2)": 120.8, "CCSD(T)": 120.2}], "agreement": {"margin": 4.0, "all methods": {"on_each_member's_sign": {"agree": 6, "disagree": 0}, "on_each_pair's_order": {"agree": 4, "disagree": 0, "too_close_to_tell": 11}}, "PBE0-D3(BJ) against ωB97M-V": {"on_each_member's_sign": {"agree": 6, "disagree": 0}, "on_each_pair's_order": {"agree": 8, "disagree": 0, "too_close_to_tell": 7}, "mean_difference": 10.4, "mean_absolute_difference_as_percent_of_the_mean_size": 8.5, "mean_absolute_difference_in_changes_between_members_as_percent_of_their_mean_size": 59.2}, "r²SCAN-D4 against ωB97M-V": {"on_each_member's_sign": {"agree": 6, "disagree": 0}, "on_each_pair's_order": {"agree": 6, "disagree": 0, "too_close_to_tell": 9}, "mean_difference": 3.15, "mean_absolute_difference_as_percent_of_the_mean_size": 3.2, "mean_absolute_difference_in_changes_between_members_as_percent_of_their_mean_size": 105.6}, "ωB97M(2) against ωB97M-V": {"on_each_member's_sign": {"agree": 6, "disagree": 0}, "on_each_pair's_order": {"agree": 5, "disagree": 0, "too_close_to_tell": 10}, "mean_difference": 4.55, "mean_absolute_difference_as_percent_of_the_mean_size": 3.7, "mean_absolute_difference_in_changes_between_members_as_percent_of_their_mean_size": 68.1}, "CCSD(T) against ωB97M-V": {"on_each_member's_sign": {"agree": 6, "disagree": 0}, "on_each_pair's_order": {"agree": 5, "disagree": 0, "too_close_to_tell": 10}, "mean_difference": 1.87, "mean_absolute_difference_as_percent_of_the_mean_size": 2.8, "mean_absolute_difference_in_changes_between_members_as_percent_of_their_mean_size": 94.0}}}, {"quantity": "the saddle point's enthalpy over the separate reactants at 298 K, in kJ/mol", "methods_and_checks": ["Single points, in Gaussian bases, on PBE0-D3(BJ) structures, with shared vibrational and spin–orbit terms. CCSD(T) is in a triple-zeta basis, with MP2's correction to quadruple zeta. A member may never have been made. The check that follows covers only the members that are marked as within it. A check on 9 measured activation energies (of β-hydride elimination from alkyls of B, Al and Ga, and of the decay of SiH4, Si2H6 and GeH4) missed its marks, as only 5 gave a saddle in PBE0. With ωB97M-V added for such saddles, 9 of the same cases give one, and ωB97M-V is off by a mean of 10 kJ/mol (6.3%), and most on Si2H6, whose saddle lies under its products. Its changes between like molecules are 83% off, and too few are clear for a verdict."], "members": [{"member": "Ti(iBu)Cl3", "note": "In enthalpy the saddle lies below the separate products, so parting those takes more than this barrier.", "ωB97M-V": 110.2, "PBE0-D3(BJ)": 113.0, "r²SCAN-D4": 111.6, "ωB97M(2)": 112.5, "CCSD(T)": 112.0}, {"member": "Zr(iBu)Cl3", "note": "In enthalpy the saddle lies below the separate products, so parting those takes more than this barrier.", "ωB97M-V": 96.4, "PBE0-D3(BJ)": 98.3, "r²SCAN-D4": 93.7, "ωB97M(2)": 99.8, "CCSD(T)": 99.5}, {"member": "Hf(iBu)Cl3", "note": "In enthalpy the saddle lies below the separate products, so parting those takes more than this barrier.", "ωB97M-V": 102.8, "PBE0-D3(BJ)": 103.0, "r²SCAN-D4": 99.2, "ωB97M(2)": 104.8, "CCSD(T)": 106.9}, {"member": "Si(iBu)Cl3", "ωB97M-V": 285.4, "PBE0-D3(BJ)": 276.5, "r²SCAN-D4": 267.0, "ωB97M(2)": 293.3, "CCSD(T)": 296.3}, {"member": "Ge(iBu)Cl3", "ωB97M-V": 300.7, "PBE0-D3(BJ)": 290.5, "r²SCAN-D4": 278.1, "ωB97M(2)": 308.2, "CCSD(T)": 311.3}, {"member": "Sn(iBu)Cl3", "ωB97M-V": 261.0, "PBE0-D3(BJ)": 254.0, "r²SCAN-D4": 240.4, "ωB97M(2)": 266.5, "CCSD(T)": 269.9}], "agreement": {"margin": 4.0, "all methods": {"on_each_member's_sign": {"agree": 6, "disagree": 0}, "on_each_pair's_order": {"agree": 15, "disagree": 0}}, "PBE0-D3(BJ) against ωB97M-V": {"on_each_member's_sign": {"agree": 6, "disagree": 0}, "on_each_pair's_order": {"agree": 15, "disagree": 0}, "mean_difference": -3.53, "mean_absolute_difference_as_percent_of_the_mean_size": 2.7, "mean_absolute_difference_in_changes_between_members_as_percent_of_their_mean_size": 6.1}, "r²SCAN-D4 against ωB97M-V": {"on_each_member's_sign": {"agree": 6, "disagree": 0}, "on_each_pair's_order": {"agree": 15, "disagree": 0}, "mean_difference": -11.1, "mean_absolute_difference_as_percent_of_the_mean_size": 6.0, "mean_absolute_difference_in_changes_between_members_as_percent_of_their_mean_size": 11.0}, "ωB97M(2) against ωB97M-V": {"on_each_member's_sign": {"agree": 6, "disagree": 0}, "on_each_pair's_order": {"agree": 15, "disagree": 0}, "mean_difference": 4.77, "mean_absolute_difference_as_percent_of_the_mean_size": 2.5, "mean_absolute_difference_in_changes_between_members_as_percent_of_their_mean_size": 2.7}, "CCSD(T) against ωB97M-V": {"on_each_member's_sign": {"agree": 6, "disagree": 0}, "on_each_pair's_order": {"agree": 15, "disagree": 0}, "mean_difference": 6.57, "mean_absolute_difference_as_percent_of_the_mean_size": 3.4, "mean_absolute_difference_in_changes_between_members_as_percent_of_their_mean_size": 4.2}}}]}